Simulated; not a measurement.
{"formula": "CsReH2Br8", "space_group": "C2/m", "property": "electric field gradients and quadrupole couplings", "method": {"name": "r²SCAN+rVV10", "program": "dft", "known_error": "In our tests on 74 crystals, none a known magnet or with a U, 83 quadrupole couplings lay typically 10% from the measured ones, but small ones can be far off, and in four salts with nearly degenerate d orbitals Fe's Mössbauer splittings were mostly 1.6 to 3 times too large."}, "notes": ["The gradients are for atoms at rest. Vzz is the tensor's principal value of largest size. A coupling is the size of eQVzz/h, for the isotope's tabulated quadrupole moment Q (Stone, IAEA, INDC(NDS)-0833, 2021). A site's number counts its element's sites in the structure's order. The gradients are calculated with harder PAW data than usual, which can change the gradients at elements other than Re by about a tenth.", "Spin–orbit coupling is left out, which can move the gradients at and beside Re. In our tests it moved some heavy elements' by next to nothing, and Bi's in Bi₂Se₃ by over half.", "The gradients are those of the magnetic state, whose order, uneven filling of the orbitals or slight distortion can give a site a gradient or an asymmetry that the structure's symmetry forbids. Where it makes a site's atoms differ, the largest is given. An NQR line leaves out the hyperfine field of that order, which would split it.", "Our tests had no ²H.", "The remaining notes are on the crystal's structure and ground state.", "Without a U, r²SCAN+rVV10 can turn an insulating oxide or halide with moments into a metal.", "The magnetic orders were compared without spin–orbit coupling, which is strong on Re, and can change which is lowest.", "r²SCAN+rVV10 can give a metal moments that are too large, or that the real one lacks, and can choose the wrong order."], "caution": "Some of these results are doubtful; see the notes after them.", "structure": {"cell": {"a": 11.009, "b": 7.053, "c": 9.507, "beta": 105.22}, "sites": [["Cs", "2a", 0, 0, 0], ["Re", "2c", 0, 0, 0.5], ["H", "4i", 0.2876, 0, 0.7645], ["Br", "4i", 0.2294, 0, 0.5182], ["Br", "4i", 0.3253, 0, 0.9242], ["Br", "8j", 0.0328, 0.2517, 0.688]], "relaxed_in": "r²SCAN+rVV10", "starting_structure": "a calculated one from the Alexandria database"}, "values": {"sites": {"Cs": {"Vzz_1e21_V_per_m2": 5.8, "asymmetry": 0.81, "isotope": "133Cs", "quadrupole_coupling_size_MHz": 0.481, "highest_NQR_line_MHz": 0.096}, "Re": {"Vzz_1e21_V_per_m2": 8.44, "asymmetry": 0.98, "isotope": "187Re", "quadrupole_coupling_size_MHz": 396, "highest_NQR_line_MHz": 105}, "H": {"Vzz_1e21_V_per_m2": 1.43, "asymmetry": 0.01, "isotope": "2H", "quadrupole_coupling_size_MHz": 0.099, "highest_NQR_line_MHz": 0.074}, "Br1": {"Vzz_1e21_V_per_m2": 26.1, "asymmetry": 0.19, "isotope": "79Br", "quadrupole_coupling_size_MHz": 195, "highest_NQR_line_MHz": 97.9}, "Br2": {"Vzz_1e21_V_per_m2": 57.8, "asymmetry": 0.04, "isotope": "79Br", "quadrupole_coupling_size_MHz": 432, "highest_NQR_line_MHz": 216}, "Br3": {"Vzz_1e21_V_per_m2": 31.8, "asymmetry": 0.23, "isotope": "79Br", "quadrupole_coupling_size_MHz": 237, "highest_NQR_line_MHz": 120}}}, "ground_state": {"method": "r²SCAN+rVV10", "program": "dft", "energy_above_hull_meV_per_atom": 36, "magnetic_order": "ferromagnetic", "kind_of_order_is_decided_in_this_method": false}, "notes_on_the_results": {"notes": ["At Re, a coarser mesh of k-points changes the gradient by 9%.", "By Löwdin's projections, Re's d orbitals hold 5.39 electrons, and dxy + dx²−y² − (dxz + dyz)/2 − dz² is +0.12, with z along the axis of Vzz. These counts move charge from anions to cations, so they compare only between sites with like neighbours, and to about 0.03 electron. A positive imbalance makes Vzz more positive, but uneven p orbitals, which aren't counted, often outweigh it.", "At Cs, H, Br1, Br2 and Br3, a coarser mesh of k-points may change the gradient by up to a quarter, or by 0.04 × 10²¹ V/m² where it is small.", "Where the asymmetry is near 1, Vzz's sign and axis say little.", "The remaining notes are on the crystal's structure and ground state.", "The magnetic order is undecided, since the lowest states are too close to rank with confidence.", "The ground state's Fermi level lies about 0.5 eV below a gap of about 0.5 eV, with 1 hole between them for every 12 atoms.", "Spin–orbit coupling takes the ground state's density of states at the Fermi level from 0.27 to 0.21 per eV per atom."]}, "run_times": {"this_property": ["r²SCAN+rVV10 single point with electric field gradients, 2 runs (12 atoms, spin-polarised, 800 eV cutoff): 2.9 min (588 k-points) and 3.7 min (240 k-points) on 16 vCPUs.", "r²SCAN+rVV10 single point (12 atoms, 240 k-points, spin-polarised): 32 s on 16 vCPUs (AMD EPYC).", "Together these used 1.9 vCPU-hours."]}}